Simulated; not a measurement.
{"formula": "BaRh4Sb12", "space_group": "Im-3", "property": "Mössbauer parameters", "of": {"nucleus": "121Sb"}, "method": {"name": "r²SCAN+rVV10", "program": "dft", "known_error": "In our tests its isomer shifts missed 16 measured ones by 0.5 mm/s on average, and its quadrupole couplings missed 83 measured ones of various elements, three of them Sb's, by 10% in the median."}, "notes": ["The parameters are for atoms at rest. Velocities are for the γ ray of 37.13 keV. The coupling is eQVzz, for the ground level's tabulated quadrupole moment Q of −543 mb (Stone, IAEA, INDC(NDS)-0833, 2021).", "The isomer shift is against InSb, from the density at the nucleus by a straight line that is fitted to the measured shifts of 16 sites. In our tests that line put InSb itself at +0.47 mm/s, and not at zero. How well it ranks similar crystals hasn't been tested.", "Spin–orbit coupling is left out, which can move the gradients at and beside Sb. In our tests it moved some heavy elements' by next to nothing, and Bi's in Bi₂Se₃ by over half."], "structure": {"cell": {"a": 9.377}, "sites": [["Ba", "2a", 0, 0, 0], ["Rh", "8c", 0.25, 0.25, 0.25], ["Sb", "24g", 0, 0.1577, 0.3441]], "relaxed_in": "r²SCAN+rVV10", "starting_structure": "a calculated one from the Alexandria database"}, "values": {"sites": {"Sb": {"isomer_shift_mm_per_s": -0.7, "quadrupole_coupling_mm_per_s": 5.77, "Vzz_1e21_V_per_m2": -13.2, "asymmetry": 0.46, "Vzz_axis": "along ⟨100⟩"}}}, "ground_state": {"method": "r²SCAN+rVV10", "program": "dft", "energy_above_hull_meV_per_atom": 12, "magnetic_order": "none"}, "notes_on_the_results": {"notes": ["By Löwdin's projections, Sb's valence shell holds 1.67 s and 3.25 p electrons, of which the p orbital along the axis of Vzz holds 1.17 electrons, and the two across it 1.04 each on average. These counts move charge from anions to cations, so they compare only between sites with like neighbours, and to about 0.03 electron. In our tests an imbalance of under 0.2 electron followed the gradient poorly. In a few test crystals an s electron was worth about −19 mm/s of shift, and a p electron +1."]}, "run_times": {"this_property": ["r²SCAN+rVV10 single point with electric field gradients, 2 runs (17 atoms): 14 s (6×6×6 k-mesh) and 26 s (8×8×8 k-mesh) on 16 vCPUs (Intel Xeon).", "r²SCAN+rVV10 single point (17 atoms, 6×6×6 k-mesh): 19 s on 16 vCPUs (Intel Xeon).", "Together these used 16 vCPU-minutes."]}}